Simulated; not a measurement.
{"material": "amorphous Al₀.₈Zn₀.₂O₁.₄ on GaN", "family": "amorphous insulators on GaN and silicon carbide", "design": {"channel": "GaN", "host": "Al", "guest": "Zn", "share": 0.2, "nitrogen": 0}, "what": "one periodic stack of amorphous Al₀.₈Zn₀.₂O₁.₄ and GaN(0001), with two interfaces", "formula": "Al44Ga120Zn11H18N120O86", "method": "Quenched from the melt with the learned potential PET-MAD, and partly relaxed in r²SCAN with the channel's inner planes held. The barriers use this stack's line-up, HSE06 edges for the channel, and dielectric-dependent PBE0 edges for the vibrating glass. The channel is two mirrored halves, whose backs are capped with hydrogen and face each other across a gap.", "check_against_measurements": {"summary": "Barriers for holes were compared with 18 photoemission values from three groups, mostly of simple oxides on GaN. A change of insulator within one group's values was 0.63 eV off, against 1.03 eV for predicting no change, but among the metal oxides alone it was hardly better than predicting no change. Barriers for electrons failed the same check (1.6 eV off, no better than no change), and oxynitrides, the interface's own dipole and the other properties are unchecked.", "properties": {"barrier for holes": {"bar": "missed, with an error in a change of 0.63 eV, where 0.5 was allowed and predicting no change gives 1.03", "least_change_taken_as_resolved": "0.65 eV"}}, "failed": {"barrier for electrons": "an error in a change of 1.63 eV, against a bar of 0.50 and 1.60 for predicting no change"}}, "known_limit": "Against 12 measured cases on GaN and SiC, ten of this method's conduction edges were within about 0.8 eV, as often high as low. MgO's was about 3 eV too low, and that of an oxide of Al and Ti 1.5 eV too high. So a change in the barrier for electrons between insulators was no better than predicting none.", "caveats": ["By our own rule, a cell is partly crystallised if its cations' strongest Bragg peak is over half a perfect crystal's. Glassy ones have 0.15 to 0.4 of it, and some lie between.", "The hybrid's gaps of these glasses can miss those of real films by about 2 eV either way. Silica's is 9.9 eV against a measured 8.9 (Afanas'ev and Stesmans, 2000), and MgO's barriers on GaN are 2.3 eV for holes and 0.1 for electrons, against a measured 1.2 and 2.8 (Supardan and colleagues, 2019)."], "against_photoemission": "This very pair wasn't compared. In the check's Al₂O₃ on GaN, the insulator's conduction edge over the channel's valence edge is 0.13 eV above the median of 3 series of measurements (whose values span 0.8 eV), and the barrier for holes is within 0.1 eV of the median of 2 series of measurements (whose values span 0.8 eV). This design may miss by another amount.", "quench_ps": 13.8, "partly_crystallised": false, "strongest_bragg_peak_of_the_cations": 0.293, "barriers_ev": {"electrons": 1.536, "holes": 1.763}, "r2scan_gap_at_one_k_point_ev": 2.231, "largest_force_left_ev_angstrom": 0.094, "structure_from_learned_potential": {"lattice_angstrom": [[9.567, 5.524, 0.0], [-9.567, 5.524, 0.0], [0.0, 0.0, 45.818]], "sites_fractional": [["Ga", 0.9956, 0.4877, 0.6114], ["Ga", 0.1718, 0.8349, 0.6105], ["Ga", 0.0092, 0.0003, 0.6106], ["Ga", 0.1649, 0.3313, 0.6138], ["Ga", 0.3309, 0.665, 0.612], ["Ga", 0.344, 0.1696, 0.6109], ["Ga", 0.5024, 0.5025, 0.6106], ["Ga", 0.6727, 0.8286, 0.6119], ["Ga", 0.5062, 0.9973, 0.6131], ["Ga", 0.6699, 0.3342, 0.6149], ["Ga", 0.8367, 0.662, 0.6118], ["Ga", 0.8391, 0.1593, 0.6112], ["N", 0.1613, 0.662, 0.5984], ["N", 0.3406, 0.0002, 0.5977], ["N", 0.1743, 0.1691, 0.5989], ["N", 0.3311, 0.4974, 0.5984], ["N", 0.5038, 0.8283, 0.5989], ["N", 0.5064, 0.336, 0.5984], ["N", 0.6725, 0.6649, 0.5972], ["N", 0.8376, 0.9933, 0.5971], ["N", 0.6729, 0.1682, 0.6], ["N", 0.8335, 0.4957, 0.598], ["N", 0.0026, 0.8302, 0.5982], ["N", 0.0017, 0.3273, 0.597], ["Ga", 0.1656, 0.6656, 0.5556], ["Ga", 0.3347, 0.0002, 0.5553], ["Ga", 0.1678, 0.168, 0.5558], ["Ga", 0.3325, 0.4993, 0.5559], ["Ga", 0.5006, 0.8326, 0.556], ["Ga", 0.5016, 0.3341, 0.5557], ["Ga", 0.6676, 0.6668, 0.5552], ["Ga", 0.8334, 0.9989, 0.5551], ["Ga", 0.6677, 0.1676, 0.5565], ["Ga", 0.8328, 0.499, 0.5557], ["Ga", 0.9997, 0.8324, 0.5554], ["Ga", 0.0005, 0.3326, 0.5552], ["N", 0.0, 0.5, 0.5417], ["N", 0.1667, 0.8333, 0.5417], ["N", 0.0, 0.0, 0.5417], ["N", 0.1667, 0.3333, 0.5417], ["N", 0.3333, 0.6667, 0.5417], ["N", 0.3333, 0.1667, 0.5417], ["N", 0.5, 0.5, 0.5417], ["N", 0.6667, 0.8333, 0.5417], ["N", 0.5, 0.0, 0.5417], ["N", 0.6667, 0.3333, 0.5417], ["N", 0.8333, 0.6667, 0.5417], ["N", 0.8333, 0.1667, 0.5417], ["Ga", 0.0, 0.5, 0.499], ["Ga", 0.1667, 0.8333, 0.499], ["Ga", 0.0, 0.0, 0.499], ["Ga", 0.1667, 0.3333, 0.499], ["Ga", 0.3333, 0.6667, 0.499], ["Ga", 0.3333, 0.1667, 0.499], ["Ga", 0.5, 0.5, 0.499], ["Ga", 0.6667, 0.8333, 0.499], ["Ga", 0.5, 0.0, 0.499], ["Ga", 0.6667, 0.3333, 0.499], ["Ga", 0.8333, 0.6667, 0.499], ["Ga", 0.8333, 0.1667, 0.499], ["N", 0.1667, 0.6667, 0.485], ["N", 0.3333, 1.0, 0.485], ["N", 0.1667, 0.1667, 0.485], ["N", 0.3333, 0.5, 0.485], ["N", 0.5, 0.8333, 0.485], ["N", 0.5, 0.3333, 0.485], ["N", 0.6667, 0.6667, 0.485], ["N", 0.8333, 1.0, 0.485], ["N", 0.6667, 0.1667, 0.485], ["N", 0.8333, 0.5, 0.485], ["N", 0.0, 0.8333, 0.485], ["N", 1.0, 0.3333, 0.485], ["Ga", 0.1667, 0.6667, 0.4423], ["Ga", 0.3333, 1.0, 0.4423], ["Ga", 0.1667, 0.1667, 0.4423], ["Ga", 0.3333, 0.5, 0.4423], ["Ga", 0.5, 0.8333, 0.4423], ["Ga", 0.5, 0.3333, 0.4423], ["Ga", 0.6667, 0.6667, 0.4423], ["Ga", 0.8333, 1.0, 0.4423], ["Ga", 0.6667, 0.1667, 0.4423], ["Ga", 0.8333, 0.5, 0.4423], ["Ga", 0.0, 0.8333, 0.4423], ["Ga", 1.0, 0.3333, 0.4423], ["N", 0.0, 0.5, 0.4284], ["N", 0.1667, 0.8333, 0.4284], ["N", 0.0, 0.0, 0.4284], ["N", 0.1667, 0.3333, 0.4284], ["N", 0.3333, 0.6667, 0.4284], ["N", 0.3333, 0.1667, 0.4284], ["N", 0.5, 0.5, 0.4284], ["N", 0.6667, 0.8333, 0.4284], ["N", 0.5, 0.0, 0.4284], ["N", 0.6667, 0.3333, 0.4284], ["N", 0.8333, 0.6667, 0.4284], ["N", 0.8333, 0.1667, 0.4284], ["Ga", 0.0, 0.5, 0.3856], ["Ga", 0.1667, 0.8333, 0.3856], ["Ga", 0.0, 0.0, 0.3856], ["Ga", 0.1667, 0.3333, 0.3856], ["Ga", 0.3333, 0.6667, 0.3856], ["Ga", 0.3333, 0.1667, 0.3856], ["Ga", 0.5, 0.5, 0.3856], ["Ga", 0.6667, 0.8333, 0.3856], ["Ga", 0.5, 0.0, 0.3856], ["Ga", 0.6667, 0.3333, 0.3856], ["Ga", 0.8333, 0.6667, 0.3856], ["Ga", 0.8333, 0.1667, 0.3856], ["N", 0.1667, 0.6667, 0.3717], ["N", 0.3333, 1.0, 0.3717], ["N", 0.1667, 0.1667, 0.3717], ["N", 0.3333, 0.5, 0.3717], ["N", 0.5, 0.8333, 0.3717], ["N", 0.5, 0.3333, 0.3717], ["N", 0.6667, 0.6667, 0.3717], ["N", 0.8333, 1.0, 0.3717], ["N", 0.6667, 0.1667, 0.3717], ["N", 0.8333, 0.5, 0.3717], ["N", 0.0, 0.8333, 0.3717], ["N", 1.0, 0.3333, 0.3717], ["H", 0.3333, 1.0, 0.3494], ["H", 0.1667, 0.1667, 0.3494], ["H", 0.3333, 0.5, 0.3494], ["H", 0.5, 0.8333, 0.3494], ["H", 0.6667, 0.6667, 0.3494], ["H", 0.6667, 0.1667, 0.3494], ["H", 0.8333, 0.5, 0.3494], ["H", 0.0, 0.8333, 0.3494], ["H", 1.0, 0.3333, 0.3494], ["Ga", 0.9951, 0.4999, 0.0001], ["Ga", 0.1635, 0.8297, 0.0017], ["Ga", 0.0038, 0.002, 0.0017], ["Ga", 0.1656, 0.3375, 0.0011], ["Ga", 0.3324, 0.669, 0.0004], ["Ga", 0.3306, 0.1684, 0.0006], ["Ga", 0.4958, 0.503, 0.0007], ["Ga", 0.6686, 0.8353, 0.9999], ["Ga", 0.4986, 1.0, 0.9985], ["Ga", 0.669, 0.3394, 0.9995], ["Ga", 0.8325, 0.6692, 0.0011], ["Ga", 0.84, 0.1657, 0.9954], ["N", 0.1643, 0.664, 0.0145], ["N", 0.3321, 0.001, 0.0135], ["N", 0.1666, 0.1711, 0.0146], ["N", 0.3307, 0.5027, 0.0152], ["N", 0.5006, 0.835, 0.0137], ["N", 0.4989, 0.3344, 0.0137], ["N", 0.6645, 0.6675, 0.0139], ["N", 0.836, 0.0025, 0.0135], ["N", 0.671, 0.1683, 0.0105], ["N", 0.8326, 0.5027, 0.0151], ["N", 0.0001, 0.8349, 0.0152], ["N", 0.9954, 0.3326, 0.0131], ["Ga", 0.1663, 0.6657, 0.0569], ["Ga", 0.3337, 0.0003, 0.0564], ["Ga", 0.1669, 0.1674, 0.0571], ["Ga", 0.3331, 0.5005, 0.0571], ["Ga", 0.5002, 0.8335, 0.0563], ["Ga", 0.5002, 0.3336, 0.0564], ["Ga", 0.6664, 0.6669, 0.0566], ["Ga", 0.8336, 0.001, 0.0562], ["Ga", 0.6681, 0.1669, 0.0551], ["Ga", 0.8334, 0.5003, 0.057], ["Ga", 1.0, 0.8334, 0.0573], ["Ga", 0.9985, 0.3327, 0.0561], ["N", 0.0, 0.5, 0.0707], ["N", 0.1667, 0.8333, 0.0707], ["N", 0.0, 0.0, 0.0707], ["N", 0.1667, 0.3333, 0.0707], ["N", 0.3333, 0.6667, 0.0707], ["N", 0.3333, 0.1667, 0.0707], ["N", 0.5, 0.5, 0.0707], ["N", 0.6667, 0.8333, 0.0707], ["N", 0.5, 0.0, 0.0707], ["N", 0.6667, 0.3333, 0.0707], ["N", 0.8333, 0.6667, 0.0707], ["N", 0.8333, 0.1667, 0.0707], ["Ga", 0.0, 0.5, 0.1134], ["Ga", 0.1667, 0.8333, 0.1134], ["Ga", 0.0, 0.0, 0.1134], ["Ga", 0.1667, 0.3333, 0.1134], ["Ga", 0.3333, 0.6667, 0.1134], ["Ga", 0.3333, 0.1667, 0.1134], ["Ga", 0.5, 0.5, 0.1134], ["Ga", 0.6667, 0.8333, 0.1134], ["Ga", 0.5, 0.0, 0.1134], ["Ga", 0.6667, 0.3333, 0.1134], ["Ga", 0.8333, 0.6667, 0.1134], ["Ga", 0.8333, 0.1667, 0.1134], ["N", 0.1667, 0.6667, 0.1273], ["N", 0.3333, 1.0, 0.1273], ["N", 0.1667, 0.1667, 0.1273], ["N", 0.3333, 0.5, 0.1273], ["N", 0.5, 0.8333, 0.1273], ["N", 0.5, 0.3333, 0.1273], ["N", 0.6667, 0.6667, 0.1273], ["N", 0.8333, 1.0, 0.1273], ["N", 0.6667, 0.1667, 0.1273], ["N", 0.8333, 0.5, 0.1273], ["N", 0.0, 0.8333, 0.1273], ["N", 1.0, 0.3333, 0.1273], ["Ga", 0.1667, 0.6667, 0.1701], ["Ga", 0.3333, 1.0, 0.1701], ["Ga", 0.1667, 0.1667, 0.1701], ["Ga", 0.3333, 0.5, 0.1701], ["Ga", 0.5, 0.8333, 0.1701], ["Ga", 0.5, 0.3333, 0.1701], ["Ga", 0.6667, 0.6667, 0.1701], ["Ga", 0.8333, 1.0, 0.1701], ["Ga", 0.6667, 0.1667, 0.1701], ["Ga", 0.8333, 0.5, 0.1701], ["Ga", 0.0, 0.8333, 0.1701], ["Ga", 1.0, 0.3333, 0.1701], ["N", 0.0, 0.5, 0.184], ["N", 0.1667, 0.8333, 0.184], ["N", 0.0, 0.0, 0.184], ["N", 0.1667, 0.3333, 0.184], ["N", 0.3333, 0.6667, 0.184], ["N", 0.3333, 0.1667, 0.184], ["N", 0.5, 0.5, 0.184], ["N", 0.6667, 0.8333, 0.184], ["N", 0.5, 0.0, 0.184], ["N", 0.6667, 0.3333, 0.184], ["N", 0.8333, 0.6667, 0.184], ["N", 0.8333, 0.1667, 0.184], ["Ga", 0.0, 0.5, 0.2267], ["Ga", 0.1667, 0.8333, 0.2267], ["Ga", 0.0, 0.0, 0.2267], ["Ga", 0.1667, 0.3333, 0.2267], ["Ga", 0.3333, 0.6667, 0.2267], ["Ga", 0.3333, 0.1667, 0.2267], ["Ga", 0.5, 0.5, 0.2267], ["Ga", 0.6667, 0.8333, 0.2267], ["Ga", 0.5, 0.0, 0.2267], ["Ga", 0.6667, 0.3333, 0.2267], ["Ga", 0.8333, 0.6667, 0.2267], ["Ga", 0.8333, 0.1667, 0.2267], ["N", 0.1667, 0.6667, 0.2407], ["N", 0.3333, 1.0, 0.2407], ["N", 0.1667, 0.1667, 0.2407], ["N", 0.3333, 0.5, 0.2407], ["N", 0.5, 0.8333, 0.2407], ["N", 0.5, 0.3333, 0.2407], ["N", 0.6667, 0.6667, 0.2407], ["N", 0.8333, 1.0, 0.2407], ["N", 0.6667, 0.1667, 0.2407], ["N", 0.8333, 0.5, 0.2407], ["N", 0.0, 0.8333, 0.2407], ["N", 1.0, 0.3333, 0.2407], ["H", 0.3333, 1.0, 0.263], ["H", 0.1667, 0.1667, 0.263], ["H", 0.3333, 0.5, 0.263], ["H", 0.5, 0.8333, 0.263], ["H", 0.6667, 0.6667, 0.263], ["H", 0.6667, 0.1667, 0.263], ["H", 0.8333, 0.5, 0.263], ["H", 0.0, 0.8333, 0.263], ["H", 1.0, 0.3333, 0.263], ["O", 0.2604, 0.3233, 0.8636], ["O", 0.7487, 0.8213, 0.8658], ["Al", 0.0026, 0.7619, 0.8287], ["O", 0.1682, 0.3608, 0.9609], ["O", 0.6474, 0.0411, 0.8607], ["O", 0.9342, 0.2591, 0.8962], ["O", 0.678, 0.4594, 0.8064], ["O", 0.2425, 0.763, 0.9098], ["Al", 0.8289, 0.5273, 0.9422], ["O", 0.4028, 0.34, 0.8101], ["O", 0.7318, 0.8266, 0.6514], ["Al", 0.0145, 0.5179, 0.7156], ["Zn", 0.8048, 0.4097, 0.7843], ["Al", 0.2015, 0.0167, 0.6661], ["O", 0.5805, 0.2667, 0.8559], ["Al", 0.2555, 0.3485, 0.8255], ["Al", 0.7087, 0.5946, 0.7811], ["O", 0.038, 0.62, 0.6842], ["Al", 0.8315, 0.9754, 0.9384], ["O", 0.8595, 0.9164, 0.7554], ["O", 0.9849, 0.6699, 0.9205], ["O", 0.3218, 0.3873, 0.7444], ["O", 0.8772, 0.9572, 0.7033], ["Al", 0.9164, 0.8976, 0.8795], ["O", 0.6834, 0.7207, 0.799], ["O", 0.0404, 0.9952, 0.6522], ["Al", 0.0011, 0.8246, 0.9406], ["Al", 0.2079, 0.7308, 0.6709], ["Al", 0.7504, 0.9669, 0.7329], ["O", 0.4166, 0.5925, 0.7019], ["Al", 0.412, 0.4212, 0.8851], ["O", 0.0211, 0.9964, 0.9608], ["Al", 0.7363, 0.2481, 0.7209], ["Al", 0.42, 0.3619, 0.7719], ["O", 0.3576, 0.1617, 0.6519], ["O", 0.3796, 0.7962, 0.8046], ["O", 0.4605, 0.3184, 0.9056], ["Zn", 0.3182, 0.9523, 0.9399], ["O", 0.322, 0.6619, 0.9595], ["Al", 0.0182, 0.2505, 0.7356], ["Al", 0.5044, 0.1399, 0.7692], ["O", 0.497, 0.1064, 0.8073], ["O", 0.1019, 0.1481, 0.7309], ["O", 0.644, 0.9163, 0.7676], ["O", 0.0048, 0.0661, 0.8629], ["O", 0.1431, 0.8027, 0.9615], ["O", 0.898, 0.1307, 0.6482], ["O", 0.7837, 0.1901, 0.6861], ["O", 0.5039, 0.738, 0.848], ["Al", 0.6156, 0.8666, 0.8756], ["O", 0.9018, 0.8808, 0.9173], ["O", 0.6672, 0.6144, 0.7028], ["O", 0.6844, 0.8632, 0.9603], ["O", 0.7372, 0.9838, 0.9073], ["O", 0.9256, 0.4131, 0.6489], ["O", 0.8697, 0.6162, 0.7718], ["O", 0.0806, 0.8619, 0.7411], ["Al", 0.0465, 0.7208, 0.7648], ["O", 0.289, 0.5087, 0.8087], ["O", 0.9732, 0.5038, 0.9596], ["O", 0.962, 0.5908, 0.8435], ["O", 0.5099, 0.5426, 0.6494], ["Al", 0.9968, 0.0445, 0.8246], ["Al", 0.1232, 0.6437, 0.9378], ["O", 0.1184, 0.2133, 0.9148], ["O", 0.0926, 0.606, 0.7476], ["O", 0.8502, 0.6836, 0.9613], ["O", 0.5238, 0.9865, 0.6516], ["Al", 0.5278, 0.0898, 0.8458], ["O", 0.545, 0.4918, 0.8578], ["O", 0.4183, 0.9663, 0.7559], ["O", 0.8322, 0.153, 0.7369], ["O", 0.3493, 0.9725, 0.8541], ["Zn", 0.2755, 0.9244, 0.7263], ["Al", 0.9862, 0.2586, 0.803], ["Al", 0.289, 0.2177, 0.7255], ["Zn", 0.9087, 0.6065, 0.8823], ["O", 0.1223, 0.7863, 0.8003], ["O", 0.4779, 0.9793, 0.9587], ["Al", 0.6112, 0.3131, 0.8944], ["Zn", 0.323, 0.5026, 0.6671], ["O", 0.3901, 0.6967, 0.7502], ["Al", 0.5507, 0.3753, 0.8322], ["O", 0.288, 0.6544, 0.651], ["O", 0.0517, 0.3259, 0.8432], ["O", 0.0649, 0.3382, 0.7684], ["O", 0.3206, 0.1782, 0.9599], ["Al", 0.3506, 0.6653, 0.8291], ["O", 0.5708, 0.5064, 0.7567], ["O", 0.1936, 0.8625, 0.6516], ["O", 0.9305, 0.3862, 0.8083], ["O", 0.4343, 0.3348, 0.7016], ["O", 0.9459, 0.8754, 0.815], ["O", 0.754, 0.475, 0.9051], ["O", 0.6379, 0.1859, 0.908], ["Al", 0.1702, 0.1163, 0.9372], ["O", 0.676, 0.3899, 0.9607], ["O", 0.6749, 0.2614, 0.7571], ["O", 0.8635, 0.067, 0.8071], ["Al", 0.2966, 0.6432, 0.8945], ["Al", 0.61, 0.0474, 0.6833], ["O", 0.8162, 0.6271, 0.6524], ["Al", 0.4318, 0.7493, 0.7135], ["O", 0.3143, 0.8033, 0.7014], ["Al", 0.9989, 0.96, 0.7313], ["O", 0.4601, 0.4974, 0.961], ["O", 0.3872, 0.199, 0.757], ["Al", 0.8806, 0.9785, 0.6659], ["O", 0.2151, 0.6054, 0.8566], ["Al", 0.3182, 0.5085, 0.9446], ["Al", 0.6751, 0.6517, 0.6667], ["O", 0.8286, 0.4288, 0.709], ["Al", 0.074, 0.2404, 0.8767], ["O", 0.5994, 0.9105, 0.7081], ["Al", 0.5043, 0.5085, 0.7195], ["O", 0.124, 0.1987, 0.8082], ["Zn", 0.6341, 0.6739, 0.8394], ["O", 0.0175, 0.8208, 0.8665], ["O", 0.1473, 0.3484, 0.6538], ["O", 0.4754, 0.7865, 0.9005], ["Al", 0.0323, 0.3069, 0.9321], ["O", 0.1419, 0.5028, 0.9193], ["Zn", 0.4943, 0.3508, 0.947], ["Al", 0.8418, 0.4919, 0.6709], ["O", 0.8904, 0.1583, 0.9546], ["Zn", 0.241, 0.5166, 0.7643], ["Zn", 0.5188, 0.8476, 0.9397], ["Al", 0.7733, 0.9001, 0.7887], ["Al", 0.4643, 0.8467, 0.7715], ["O", 0.0446, 0.3731, 0.7064], ["Zn", 0.2129, 0.8873, 0.8839], ["Al", 0.9648, 0.294, 0.6697], ["O", 0.3678, 0.5234, 0.9066], ["O", 0.1774, 0.977, 0.919], ["Zn", 0.3078, 0.921, 0.813], ["O", 0.6565, 0.3534, 0.6562], ["Al", 0.0391, 0.4822, 0.8391], ["Al", 0.5025, 0.2541, 0.6782], ["O", 0.5548, 0.1568, 0.7021], ["O", 0.2385, 0.0555, 0.7031], ["Al", 0.7493, 0.1374, 0.8939]]}, "structure_after_r2scan": {"lattice_angstrom": [[9.567, 5.524, 0.0], [-9.567, 5.524, 0.0], [0.0, 0.0, 45.818]], "sites_fractional": [["Ga", 0.9938, 0.4861, 0.6118], ["Ga", 0.1703, 0.8334, 0.611], ["Ga", 0.0076, 0.999, 0.611], ["Ga", 0.1636, 0.3302, 0.6141], ["Ga", 0.3297, 0.6642, 0.6124], ["Ga", 0.3427, 0.1679, 0.6112], ["Ga", 0.5007, 0.501, 0.611], ["Ga", 0.6715, 0.8275, 0.6121], ["Ga", 0.505, 0.9959, 0.6136], ["Ga", 0.6686, 0.3329, 0.6153], ["Ga", 0.8351, 0.6608, 0.612], ["Ga", 0.8379, 0.1581, 0.6115], ["N", 0.16, 0.661, 0.5986], ["N", 0.3393, 0.9986, 0.598], ["N", 0.1731, 0.1678, 0.5991], ["N", 0.33, 0.4967, 0.5987], ["N", 0.5027, 0.8274, 0.5991], ["N", 0.5052, 0.3347, 0.5986], ["N", 0.6712, 0.6637, 0.5973], ["N", 0.8366, 0.9923, 0.5973], ["N", 0.6718, 0.1669, 0.6002], ["N", 0.8322, 0.4945, 0.5982], ["N", 0.0015, 0.8294, 0.5984], ["N", 0.0004, 0.3263, 0.5972], ["Ga", 0.1653, 0.6655, 0.5558], ["Ga", 0.3347, 1.0, 0.5556], ["Ga", 0.1678, 0.168, 0.556], ["Ga", 0.3322, 0.4993, 0.5561], ["Ga", 0.5005, 0.8326, 0.5562], ["Ga", 0.5015, 0.3339, 0.5559], ["Ga", 0.6676, 0.6668, 0.5554], ["Ga", 0.8334, 0.9988, 0.5552], ["Ga", 0.6675, 0.1675, 0.5567], ["Ga", 0.8326, 0.4989, 0.5559], ["Ga", 0.9996, 0.8323, 0.5556], ["Ga", 0.0005, 0.3326, 0.5554], ["N", 0.0, 0.5, 0.5417], ["N", 0.1667, 0.8333, 0.5417], ["N", 0.0, 0.0, 0.5417], ["N", 0.1667, 0.3333, 0.5417], ["N", 0.3333, 0.6667, 0.5417], ["N", 0.3333, 0.1667, 0.5417], ["N", 0.5, 0.5, 0.5417], ["N", 0.6667, 0.8333, 0.5417], ["N", 0.5, 0.0, 0.5417], ["N", 0.6667, 0.3333, 0.5417], ["N", 0.8333, 0.6667, 0.5417], ["N", 0.8333, 0.1667, 0.5417], ["Ga", 0.0, 0.5, 0.499], ["Ga", 0.1667, 0.8333, 0.499], ["Ga", 0.0, 0.0, 0.499], ["Ga", 0.1667, 0.3333, 0.499], ["Ga", 0.3333, 0.6667, 0.499], ["Ga", 0.3333, 0.1667, 0.499], ["Ga", 0.5, 0.5, 0.499], ["Ga", 0.6667, 0.8333, 0.499], ["Ga", 0.5, 0.0, 0.499], ["Ga", 0.6667, 0.3333, 0.499], ["Ga", 0.8333, 0.6667, 0.499], ["Ga", 0.8333, 0.1667, 0.499], ["N", 0.1667, 0.6667, 0.485], ["N", 0.3333, 1.0, 0.485], ["N", 0.1667, 0.1667, 0.485], ["N", 0.3333, 0.5, 0.485], ["N", 0.5, 0.8333, 0.485], ["N", 0.5, 0.3333, 0.485], ["N", 0.6667, 0.6667, 0.485], ["N", 0.8333, 1.0, 0.485], ["N", 0.6667, 0.1667, 0.485], ["N", 0.8333, 0.5, 0.485], ["N", 0.0, 0.8333, 0.485], ["N", 1.0, 0.3333, 0.485], ["Ga", 0.1667, 0.6667, 0.4423], ["Ga", 0.3333, 1.0, 0.4423], ["Ga", 0.1667, 0.1667, 0.4423], ["Ga", 0.3333, 0.5, 0.4423], ["Ga", 0.5, 0.8333, 0.4423], ["Ga", 0.5, 0.3333, 0.4423], ["Ga", 0.6667, 0.6667, 0.4423], ["Ga", 0.8333, 1.0, 0.4423], ["Ga", 0.6667, 0.1667, 0.4423], ["Ga", 0.8333, 0.5, 0.4423], ["Ga", 0.0, 0.8333, 0.4423], ["Ga", 1.0, 0.3333, 0.4423], ["N", 0.0, 0.5, 0.4284], ["N", 0.1667, 0.8333, 0.4284], ["N", 0.0, 0.0, 0.4284], ["N", 0.1667, 0.3333, 0.4284], ["N", 0.3333, 0.6667, 0.4284], ["N", 0.3333, 0.1667, 0.4284], ["N", 0.5, 0.5, 0.4284], ["N", 0.6667, 0.8333, 0.4284], ["N", 0.5, 0.0, 0.4284], ["N", 0.6667, 0.3333, 0.4284], ["N", 0.8333, 0.6667, 0.4284], ["N", 0.8333, 0.1667, 0.4284], ["Ga", 0.0, 0.5, 0.3856], ["Ga", 0.1667, 0.8333, 0.3856], ["Ga", 0.0, 0.0, 0.3856], ["Ga", 0.1667, 0.3333, 0.3856], ["Ga", 0.3333, 0.6667, 0.3856], ["Ga", 0.3333, 0.1667, 0.3856], ["Ga", 0.5, 0.5, 0.3856], ["Ga", 0.6667, 0.8333, 0.3856], ["Ga", 0.5, 0.0, 0.3856], ["Ga", 0.6667, 0.3333, 0.3856], ["Ga", 0.8333, 0.6667, 0.3856], ["Ga", 0.8333, 0.1667, 0.3856], ["N", 0.1667, 0.6667, 0.3717], ["N", 0.3333, 1.0, 0.3717], ["N", 0.1667, 0.1667, 0.3717], ["N", 0.3333, 0.5, 0.3717], ["N", 0.5, 0.8333, 0.3717], ["N", 0.5, 0.3333, 0.3717], ["N", 0.6667, 0.6667, 0.3717], ["N", 0.8333, 1.0, 0.3717], ["N", 0.6667, 0.1667, 0.3717], ["N", 0.8333, 0.5, 0.3717], ["N", 0.0, 0.8333, 0.3717], ["N", 1.0, 0.3333, 0.3717], ["H", 0.3333, 1.0, 0.3494], ["H", 0.1667, 0.1667, 0.3494], ["H", 0.3333, 0.5, 0.3494], ["H", 0.5, 0.8333, 0.3494], ["H", 0.6667, 0.6667, 0.3494], ["H", 0.6667, 0.1667, 0.3494], ["H", 0.8333, 0.5, 0.3494], ["H", 0.0, 0.8333, 0.3494], ["H", 1.0, 0.3333, 0.3494], ["Ga", 0.9931, 0.5023, 0.9996], ["Ga", 0.1617, 0.8311, 0.0014], ["Ga", 0.0028, 0.0041, 0.0019], ["Ga", 0.165, 0.3412, 0.0012], ["Ga", 0.3336, 0.672, 0.0007], ["Ga", 0.3281, 0.1699, 0.0006], ["Ga", 0.4949, 0.5048, 0.0007], ["Ga", 0.668, 0.8387, 0.0004], ["Ga", 0.4967, 0.0028, 0.9985], ["Ga", 0.6674, 0.3418, 0.9995], ["Ga", 0.8311, 0.6718, 0.0012], ["Ga", 0.8392, 0.1683, 0.996], ["N", 0.1637, 0.6656, 0.0141], ["N", 0.3297, 0.0025, 0.0135], ["N", 0.1651, 0.1739, 0.0147], ["N", 0.3307, 0.5051, 0.0154], ["N", 0.5006, 0.8388, 0.014], ["N", 0.4972, 0.3358, 0.0137], ["N", 0.6633, 0.6698, 0.014], ["N", 0.8359, 0.0052, 0.0139], ["N", 0.6698, 0.171, 0.0107], ["N", 0.8315, 0.5052, 0.015], ["N", 0.9992, 0.8367, 0.0153], ["N", 0.9947, 0.3361, 0.0133], ["Ga", 0.1661, 0.6658, 0.0566], ["Ga", 0.3333, 0.0004, 0.0563], ["Ga", 0.1667, 0.1679, 0.057], ["Ga", 0.333, 0.5007, 0.0572], ["Ga", 0.5001, 0.834, 0.0564], ["Ga", 0.4999, 0.3338, 0.0564], ["Ga", 0.6662, 0.6671, 0.0566], ["Ga", 0.8336, 0.0013, 0.0564], ["Ga", 0.6679, 0.1673, 0.055], ["Ga", 0.8333, 0.5006, 0.0569], ["Ga", 0.9998, 0.8335, 0.0573], ["Ga", 0.9985, 0.3332, 0.0561], ["N", 0.0, 0.5, 0.0707], ["N", 0.1667, 0.8333, 0.0707], ["N", 0.0, 0.0, 0.0707], ["N", 0.1667, 0.3333, 0.0707], ["N", 0.3333, 0.6667, 0.0707], ["N", 0.3333, 0.1667, 0.0707], ["N", 0.5, 0.5, 0.0707], ["N", 0.6667, 0.8333, 0.0707], ["N", 0.5, 0.0, 0.0707], ["N", 0.6667, 0.3333, 0.0707], ["N", 0.8333, 0.6667, 0.0707], ["N", 0.8333, 0.1667, 0.0707], ["Ga", 0.0, 0.5, 0.1134], ["Ga", 0.1667, 0.8333, 0.1134], ["Ga", 0.0, 0.0, 0.1134], ["Ga", 0.1667, 0.3333, 0.1134], ["Ga", 0.3333, 0.6667, 0.1134], ["Ga", 0.3333, 0.1667, 0.1134], ["Ga", 0.5, 0.5, 0.1134], ["Ga", 0.6667, 0.8333, 0.1134], ["Ga", 0.5, 0.0, 0.1134], ["Ga", 0.6667, 0.3333, 0.1134], ["Ga", 0.8333, 0.6667, 0.1134], ["Ga", 0.8333, 0.1667, 0.1134], ["N", 0.1667, 0.6667, 0.1273], ["N", 0.3333, 1.0, 0.1273], ["N", 0.1667, 0.1667, 0.1273], ["N", 0.3333, 0.5, 0.1273], ["N", 0.5, 0.8333, 0.1273], ["N", 0.5, 0.3333, 0.1273], ["N", 0.6667, 0.6667, 0.1273], ["N", 0.8333, 1.0, 0.1273], ["N", 0.6667, 0.1667, 0.1273], ["N", 0.8333, 0.5, 0.1273], ["N", 0.0, 0.8333, 0.1273], ["N", 1.0, 0.3333, 0.1273], ["Ga", 0.1667, 0.6667, 0.1701], ["Ga", 0.3333, 1.0, 0.1701], ["Ga", 0.1667, 0.1667, 0.1701], ["Ga", 0.3333, 0.5, 0.1701], ["Ga", 0.5, 0.8333, 0.1701], ["Ga", 0.5, 0.3333, 0.1701], ["Ga", 0.6667, 0.6667, 0.1701], ["Ga", 0.8333, 1.0, 0.1701], ["Ga", 0.6667, 0.1667, 0.1701], ["Ga", 0.8333, 0.5, 0.1701], ["Ga", 0.0, 0.8333, 0.1701], ["Ga", 1.0, 0.3333, 0.1701], ["N", 0.0, 0.5, 0.184], ["N", 0.1667, 0.8333, 0.184], ["N", 0.0, 0.0, 0.184], ["N", 0.1667, 0.3333, 0.184], ["N", 0.3333, 0.6667, 0.184], ["N", 0.3333, 0.1667, 0.184], ["N", 0.5, 0.5, 0.184], ["N", 0.6667, 0.8333, 0.184], ["N", 0.5, 0.0, 0.184], ["N", 0.6667, 0.3333, 0.184], ["N", 0.8333, 0.6667, 0.184], ["N", 0.8333, 0.1667, 0.184], ["Ga", 0.0, 0.5, 0.2267], ["Ga", 0.1667, 0.8333, 0.2267], ["Ga", 0.0, 0.0, 0.2267], ["Ga", 0.1667, 0.3333, 0.2267], ["Ga", 0.3333, 0.6667, 0.2267], ["Ga", 0.3333, 0.1667, 0.2267], ["Ga", 0.5, 0.5, 0.2267], ["Ga", 0.6667, 0.8333, 0.2267], ["Ga", 0.5, 0.0, 0.2267], ["Ga", 0.6667, 0.3333, 0.2267], ["Ga", 0.8333, 0.6667, 0.2267], ["Ga", 0.8333, 0.1667, 0.2267], ["N", 0.1667, 0.6667, 0.2407], ["N", 0.3333, 1.0, 0.2407], ["N", 0.1667, 0.1667, 0.2407], ["N", 0.3333, 0.5, 0.2407], ["N", 0.5, 0.8333, 0.2407], ["N", 0.5, 0.3333, 0.2407], ["N", 0.6667, 0.6667, 0.2407], ["N", 0.8333, 1.0, 0.2407], ["N", 0.6667, 0.1667, 0.2407], ["N", 0.8333, 0.5, 0.2407], ["N", 0.0, 0.8333, 0.2407], ["N", 1.0, 0.3333, 0.2407], ["H", 0.3333, 1.0, 0.263], ["H", 0.1667, 0.1667, 0.263], ["H", 0.3333, 0.5, 0.263], ["H", 0.5, 0.8333, 0.263], ["H", 0.6667, 0.6667, 0.263], ["H", 0.6667, 0.1667, 0.263], ["H", 0.8333, 0.5, 0.263], ["H", 0.0, 0.8333, 0.263], ["H", 1.0, 0.3333, 0.263], ["O", 0.2513, 0.3331, 0.864], ["O", 0.7385, 0.8277, 0.8664], ["Al", 0.9908, 0.7693, 0.8283], ["O", 0.1668, 0.3734, 0.9614], ["O", 0.6384, 0.0479, 0.862], ["O", 0.9279, 0.267, 0.8981], ["O", 0.6691, 0.4589, 0.8064], ["O", 0.2345, 0.7703, 0.9099], ["Al", 0.8202, 0.5324, 0.9419], ["O", 0.3961, 0.3452, 0.8102], ["O", 0.7297, 0.8255, 0.6516], ["Al", 0.0106, 0.5182, 0.7161], ["Zn", 0.798, 0.4136, 0.7841], ["Al", 0.199, 0.016, 0.6666], ["O", 0.5713, 0.2705, 0.8563], ["Al", 0.2533, 0.3573, 0.8258], ["Al", 0.7003, 0.5962, 0.7817], ["O", 0.035, 0.6189, 0.6844], ["Al", 0.8269, 0.9837, 0.9386], ["O", 0.8562, 0.9194, 0.7563], ["O", 0.9744, 0.6746, 0.9199], ["O", 0.3164, 0.3866, 0.7441], ["O", 0.8725, 0.9564, 0.7039], ["Al", 0.9062, 0.9057, 0.8799], ["O", 0.6754, 0.7215, 0.7998], ["O", 0.0379, 0.995, 0.6526], ["Al", 0.9958, 0.8312, 0.9406], ["Al", 0.2054, 0.7302, 0.6715], ["Al", 0.7457, 0.9682, 0.7344], ["O", 0.4145, 0.5939, 0.7024], ["Al", 0.4037, 0.4264, 0.8854], ["O", 0.0212, 0.9997, 0.9613], ["Al", 0.7332, 0.2475, 0.7214], ["Al", 0.4139, 0.3638, 0.7719], ["O", 0.3556, 0.1597, 0.6521], ["O", 0.371, 0.8007, 0.8049], ["O", 0.4495, 0.3204, 0.9056], ["Zn", 0.3128, 0.9471, 0.9387], ["O", 0.3359, 0.6719, 0.9601], ["Al", 0.0153, 0.2515, 0.7361], ["Al", 0.5006, 0.1427, 0.7694], ["O", 0.4913, 0.11, 0.8076], ["O", 0.0976, 0.1477, 0.7314], ["O", 0.6409, 0.9179, 0.769], ["O", 0.9958, 0.0745, 0.8638], ["O", 0.1365, 0.8026, 0.9613], ["O", 0.8951, 0.1298, 0.6487], ["O", 0.7802, 0.1878, 0.6867], ["O", 0.492, 0.7427, 0.8494], ["Al", 0.6072, 0.8742, 0.8765], ["O", 0.8966, 0.8894, 0.9177], ["O", 0.6638, 0.6109, 0.7029], ["O", 0.6842, 0.8705, 0.961], ["O", 0.7324, 0.9925, 0.9078], ["O", 0.9219, 0.4114, 0.6492], ["O", 0.8629, 0.6214, 0.7726], ["O", 0.0753, 0.8628, 0.7411], ["Al", 0.0389, 0.7229, 0.7651], ["O", 0.2807, 0.515, 0.8096], ["O", 0.9652, 0.5072, 0.9591], ["O", 0.9505, 0.5978, 0.8432], ["O", 0.5072, 0.5413, 0.6498], ["Al", 0.989, 0.0554, 0.8256], ["Al", 0.1093, 0.6469, 0.9365], ["O", 0.115, 0.2209, 0.9155], ["O", 0.085, 0.6074, 0.7482], ["O", 0.8459, 0.689, 0.9614], ["O", 0.522, 0.9839, 0.652], ["Al", 0.5188, 0.0939, 0.846], ["O", 0.5361, 0.4955, 0.858], ["O", 0.4154, 0.9689, 0.7563], ["O", 0.8291, 0.1547, 0.7376], ["O", 0.3399, 0.9774, 0.8539], ["Zn", 0.2714, 0.9244, 0.7269], ["Al", 0.9805, 0.2678, 0.8036], ["Al", 0.2847, 0.2173, 0.7258], ["Zn", 0.8945, 0.6145, 0.8817], ["O", 0.1128, 0.7944, 0.8005], ["O", 0.4726, 0.9826, 0.959], ["Al", 0.6022, 0.3187, 0.8945], ["Zn", 0.3196, 0.5017, 0.6677], ["O", 0.3865, 0.6988, 0.751], ["Al", 0.5434, 0.3796, 0.8325], ["O", 0.2854, 0.654, 0.6513], ["O", 0.0339, 0.3313, 0.8449], ["O", 0.0608, 0.3415, 0.7686], ["O", 0.3151, 0.1821, 0.9602], ["Al", 0.3408, 0.6717, 0.8299], ["O", 0.565, 0.5077, 0.7568], ["O", 0.1905, 0.8614, 0.652], ["O", 0.93, 0.3994, 0.8076], ["O", 0.4307, 0.3336, 0.7018], ["O", 0.934, 0.8856, 0.8149], ["O", 0.7419, 0.4824, 0.9052], ["O", 0.6336, 0.1968, 0.9093], ["Al", 0.1666, 0.1203, 0.937], ["O", 0.6714, 0.3953, 0.9611], ["O", 0.6709, 0.2629, 0.7572], ["O", 0.8568, 0.0758, 0.8076], ["Al", 0.2917, 0.6513, 0.895], ["Al", 0.6064, 0.0457, 0.684], ["O", 0.8137, 0.626, 0.6526], ["Al", 0.4284, 0.7495, 0.7143], ["O", 0.3104, 0.8021, 0.702], ["Al", 0.9925, 0.9598, 0.7318], ["O", 0.4583, 0.4988, 0.9612], ["O", 0.3819, 0.2002, 0.7576], ["Al", 0.8775, 0.9776, 0.6665], ["O", 0.2049, 0.6126, 0.8571], ["Al", 0.3205, 0.5158, 0.9449], ["Al", 0.6724, 0.6505, 0.667], ["O", 0.8254, 0.4278, 0.7092], ["Al", 0.0654, 0.2497, 0.8774], ["O", 0.5958, 0.9112, 0.7094], ["Al", 0.5, 0.5071, 0.7195], ["O", 0.1174, 0.2091, 0.8097], ["Zn", 0.622, 0.679, 0.8401], ["O", 0.0053, 0.8281, 0.8661], ["O", 0.1443, 0.3476, 0.6541], ["O", 0.469, 0.7947, 0.9017], ["Al", 0.0301, 0.3155, 0.933], ["O", 0.1393, 0.5128, 0.9197], ["Zn", 0.4887, 0.3505, 0.9469], ["Al", 0.8387, 0.491, 0.6713], ["O", 0.8899, 0.164, 0.9556], ["Zn", 0.2343, 0.521, 0.765], ["Zn", 0.5135, 0.846, 0.9414], ["Al", 0.774, 0.9031, 0.7902], ["Al", 0.4611, 0.8497, 0.7723], ["O", 0.0407, 0.3733, 0.7068], ["Zn", 0.2014, 0.8929, 0.8832], ["Al", 0.9604, 0.2924, 0.6702], ["O", 0.3646, 0.5315, 0.9069], ["O", 0.1708, 0.9794, 0.9191], ["Zn", 0.2999, 0.9273, 0.8125], ["O", 0.6534, 0.3526, 0.6565], ["Al", 0.0296, 0.4903, 0.8395], ["Al", 0.4996, 0.253, 0.6786], ["O", 0.5518, 0.1562, 0.7024], ["O", 0.2375, 0.0567, 0.7034], ["Al", 0.7428, 0.1459, 0.8949]]}, "definitions": "The barrier for holes is the channel's valence edge less the insulator's, and that for electrons is the insulator's conduction edge less the channel's. By our own rule, the glass's valence edge passes over one filled level for every 20 anions, which in oxides usually puts it 0.2 to 0.7 eV under the highest, and with nitrogen can put it further. Its conduction edge passes over up to as many empty levels that are spread over fewer than ten atoms.", "run_times": ["r²SCAN and HSE06 on the channel's crystal (4 atoms): 11 s on 16 vCPUs (Intel Xeon).", "melt, quench and vibrations of the glass with PET-MAD, 6 runs (132 atoms): 2,350 to 3,470 s each on 4 vCPUs (AMD EPYC).", "r²SCAN relaxation of the glass in the DFT code, 6 runs (132 atoms): 108 to 522 s each on 16 vCPUs (AMD EPYC, Intel Xeon).", "levels of the glass in the DFT code, once with HSE06 and twice with dielectric-dependent PBE0, 6 runs (132 atoms): 245 to 534 s each on 16 vCPUs (AMD EPYC, Intel Xeon).", "melt and quench of the insulator on the channel with PET-MAD, 10 runs (309 atoms): 706 to 2,311 s each on 16 vCPUs (AMD EPYC, Intel Xeon).", "r²SCAN relaxation of the stack in the DFT code, 10 runs (399 atoms): 346 to 827 s each on 16 vCPUs (AMD EPYC, Intel Xeon)."]}